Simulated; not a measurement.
{"series": "Crystals in I4/mmm with 2 Pd, 1 Sr and 2 X in the primitive cell: Hall coefficients", "what_changes": "the element X, and at times its site or the structure's type", "about": "These values are gathered from the members' own records, and the series may have further members that aren't given here. A pair of members is compared in the methods that have both. The methods disagree on it if two put it in opposite orders, each by more than any stated margin, and it's otherwise too close to tell if one is within that margin. Signs are counted likewise. A percentage is null where the mean size is within the margin. Agreement between methods doesn't show that they're right.", "quantities": [{"quantity": "the mean weak-field Hall coefficient at 295 K, for equal mean free paths, in 1e-10 m³/C", "methods_and_checks": ["Plane-wave PAW DFT, on perfect crystals at zero pressure, some of which may really be disordered, or stable only at another pressure or temperature. The main method is r²SCAN. Every method takes the main one's 0 K lattice. The transport is semiclassical, and the scattering isn't calculated: all states are assumed to have equal paths. The mean is a third of the Hall tensor's trace, and is negative for electrons. Our Hall coefficients missed their lab check, which was fixed beforehand for equal paths. In 15 nonmagnetic compounds at room temperature, two of them silicides and none an aluminide, the main method's differed from the measured ones by a median 59%, with one sign wrong, and 5 of 14 elements' signs were wrong too. For equal times the compounds' differed by 57%, with no sign wrong. With the phonons' own scattering they differed by 39%, with no sign wrong, in the 14 that gave a value. Most of the measurements are of films or were read off figures, and three doubtful ones were left out. Other studies of three of our worst misses, which we looked for only afterwards, differ from those used by up to tenfold and lie nearer to ours, so these figures may overstate our errors up to twofold."], "members": [{"member": "SrPd2Si2 (I4/mmm)", "note": "In HSE06 the program warned of a possible lower state, with a gap or unpaired spins, though true metals can get that warning too. None was searched for. For a field along at least one axis, the Hall coefficient's sign depends on the scattering. In r²SCAN its bands' parts of the mean Hall coefficient for equal paths nearly cancel, so unequal scattering could change even its sign.", "r²SCAN": 0.383, "PBEsol": 0.36, "LAK": 0.38, "HSE06": 0.372, "r²SCAN with spin–orbit coupling": 0.372}, {"member": "SrPd2P2 (I4/mmm)", "note": "In HSE06 the program warned of a possible lower state, with a gap or unpaired spins, though true metals can get that warning too. None was searched for. The mean Hall coefficient's sign depends on the scattering: r²SCAN's for equal paths is the opposite of that for equal times, and so may be wrong. In r²SCAN its bands' parts of the mean Hall coefficient for equal paths nearly cancel, so unequal scattering could change even its sign.", "r²SCAN": 0.192, "PBEsol": 0.189, "LAK": 0.213, "HSE06": 0.245, "r²SCAN with spin–orbit coupling": 0.198}, {"member": "SrPd2Ge2 (I4/mmm)", "note": "In HSE06 the program warned of a possible lower state, with a gap or unpaired spins, though true metals can get that warning too. None was searched for. In r²SCAN its bands' parts of the mean Hall coefficient for equal paths nearly cancel, so unequal scattering could change even its sign.", "r²SCAN": 0.387, "PBEsol": 0.402, "LAK": 0.416, "HSE06": 0.421, "r²SCAN with spin–orbit coupling": 0.361}, {"member": "SrPd2As2 (I4/mmm)", "note": "In HSE06 the program warned of a possible lower state, with a gap or unpaired spins, though true metals can get that warning too. None was searched for. For a field along at least one axis, the Hall coefficient's sign depends on the scattering. In r²SCAN its bands' parts of the mean Hall coefficient for equal paths nearly cancel, so unequal scattering could change even its sign.", "r²SCAN": -0.333, "PBEsol": -0.339, "LAK": -0.306, "HSE06": -0.441, "r²SCAN with spin–orbit coupling": -0.324}, {"member": "SrPd2Sb2 (I4/mmm)", "note": "In HSE06 the program warned of a possible lower state, with a gap or unpaired spins, though true metals can get that warning too. None was searched for. In r²SCAN its bands' parts of the mean Hall coefficient for equal paths nearly cancel, so unequal scattering could change even its sign.", "r²SCAN": 0.513, "PBEsol": 0.693, "LAK": 0.42, "HSE06": 0.4, "r²SCAN with spin–orbit coupling": 0.487}], "agreement": {"margin": 0.05, "all methods": {"on_each_member's_sign": {"agree": 5, "disagree": 0}, "on_each_pair's_order": {"agree": 7, "disagree": 0, "too_close_to_tell": 3}}, "PBEsol against r²SCAN": {"on_each_member's_sign": {"agree": 5, "disagree": 0}, "on_each_pair's_order": {"agree": 9, "disagree": 0, "too_close_to_tell": 1}, "mean_difference": 0.0326, "mean_absolute_difference_as_percent_of_the_mean_size": 12.6, "mean_absolute_difference_in_changes_between_members_as_percent_of_their_mean_size": 22.6}, "LAK against r²SCAN": {"on_each_member's_sign": {"agree": 5, "disagree": 0}, "on_each_pair's_order": {"agree": 7, "disagree": 0, "too_close_to_tell": 3}, "mean_difference": -0.0038, "mean_absolute_difference_as_percent_of_the_mean_size": 9.6, "mean_absolute_difference_in_changes_between_members_as_percent_of_their_mean_size": 14.5}, "HSE06 against r²SCAN": {"on_each_member's_sign": {"agree": 5, "disagree": 0}, "on_each_pair's_order": {"agree": 7, "disagree": 0, "too_close_to_tell": 3}, "mean_difference": -0.029, "mean_absolute_difference_as_percent_of_the_mean_size": 17.6, "mean_absolute_difference_in_changes_between_members_as_percent_of_their_mean_size": 25.1}, "r²SCAN with spin–orbit coupling against r²SCAN": {"on_each_member's_sign": {"agree": 5, "disagree": 0}, "on_each_pair's_order": {"agree": 9, "disagree": 0, "too_close_to_tell": 1}, "mean_difference": -0.0096, "mean_absolute_difference_as_percent_of_the_mean_size": 4.3, "mean_absolute_difference_in_changes_between_members_as_percent_of_their_mean_size": 5.4}}}, {"quantity": "the mean weak-field Hall coefficient at 295 K, for equal relaxation times, in 1e-10 m³/C", "methods_and_checks": ["Plane-wave PAW DFT, on perfect crystals at zero pressure, some of which may really be disordered, or stable only at another pressure or temperature. The main method is r²SCAN. Every method takes the main one's 0 K lattice. The transport is semiclassical, and the scattering isn't calculated: all states are assumed to have equal times. The mean is a third of the Hall tensor's trace, and is negative for electrons. Our Hall coefficients missed their lab check, which was fixed beforehand for equal paths. In 15 nonmagnetic compounds at room temperature, two of them silicides and none an aluminide, the main method's differed from the measured ones by a median 59%, with one sign wrong, and 5 of 14 elements' signs were wrong too. For equal times the compounds' differed by 57%, with no sign wrong. With the phonons' own scattering they differed by 39%, with no sign wrong, in the 14 that gave a value. Most of the measurements are of films or were read off figures, and three doubtful ones were left out. Other studies of three of our worst misses, which we looked for only afterwards, differ from those used by up to tenfold and lie nearer to ours, so these figures may overstate our errors up to twofold."], "members": [{"member": "SrPd2Si2 (I4/mmm)", "note": "In HSE06 the program warned of a possible lower state, with a gap or unpaired spins, though true metals can get that warning too. None was searched for. For a field along at least one axis, the Hall coefficient's sign depends on the scattering. In r²SCAN its bands' parts of the mean Hall coefficient for equal paths nearly cancel, so unequal scattering could change even its sign.", "r²SCAN": 0.578, "PBEsol": 0.583, "LAK": 0.539, "HSE06": 0.54, "r²SCAN with spin–orbit coupling": 0.567}, {"member": "SrPd2P2 (I4/mmm)", "note": "In HSE06 the program warned of a possible lower state, with a gap or unpaired spins, though true metals can get that warning too. None was searched for. The mean Hall coefficient's sign depends on the scattering: r²SCAN's for equal paths is the opposite of that for equal times, and so may be wrong. In r²SCAN its bands' parts of the mean Hall coefficient for equal paths nearly cancel, so unequal scattering could change even its sign.", "r²SCAN": -0.18, "PBEsol": -0.163, "LAK": -0.16, "HSE06": -0.182, "r²SCAN with spin–orbit coupling": -0.113}, {"member": "SrPd2Ge2 (I4/mmm)", "note": "In HSE06 the program warned of a possible lower state, with a gap or unpaired spins, though true metals can get that warning too. None was searched for. In r²SCAN its bands' parts of the mean Hall coefficient for equal paths nearly cancel, so unequal scattering could change even its sign.", "r²SCAN": 1.17, "PBEsol": 1.15, "LAK": 1.16, "HSE06": 1.19, "r²SCAN with spin–orbit coupling": 1.14}, {"member": "SrPd2As2 (I4/mmm)", "note": "In HSE06 the program warned of a possible lower state, with a gap or unpaired spins, though true metals can get that warning too. None was searched for. For a field along at least one axis, the Hall coefficient's sign depends on the scattering. In r²SCAN its bands' parts of the mean Hall coefficient for equal paths nearly cancel, so unequal scattering could change even its sign.", "r²SCAN": -0.177, "PBEsol": 0.002, "LAK": -0.277, "HSE06": -0.31, "r²SCAN with spin–orbit coupling": -0.044}, {"member": "SrPd2Sb2 (I4/mmm)", "note": "In HSE06 the program warned of a possible lower state, with a gap or unpaired spins, though true metals can get that warning too. None was searched for. In r²SCAN its bands' parts of the mean Hall coefficient for equal paths nearly cancel, so unequal scattering could change even its sign.", "r²SCAN": 0.923, "PBEsol": 1.13, "LAK": 0.545, "HSE06": 0.606, "r²SCAN with spin–orbit coupling": 0.807}], "agreement": {"margin": 0.05, "all methods": {"on_each_member's_sign": {"agree": 4, "disagree": 0, "too_close_to_tell": 1}, "on_each_pair's_order": {"agree": 7, "disagree": 1, "too_close_to_tell": 2}}, "PBEsol against r²SCAN": {"on_each_member's_sign": {"agree": 4, "disagree": 0, "too_close_to_tell": 1}, "on_each_pair's_order": {"agree": 8, "disagree": 0, "too_close_to_tell": 2}, "mean_difference": 0.0776, "mean_absolute_difference_as_percent_of_the_mean_size": 14.1, "mean_absolute_difference_in_changes_between_members_as_percent_of_their_mean_size": 16.5}, "LAK against r²SCAN": {"on_each_member's_sign": {"agree": 5, "disagree": 0}, "on_each_pair's_order": {"agree": 8, "disagree": 0, "too_close_to_tell": 2}, "mean_difference": -0.101, "mean_absolute_difference_as_percent_of_the_mean_size": 18.1, "mean_absolute_difference_in_changes_between_members_as_percent_of_their_mean_size": 23.3}, "HSE06 against r²SCAN": {"on_each_member's_sign": {"agree": 5, "disagree": 0}, "on_each_pair's_order": {"agree": 9, "disagree": 0, "too_close_to_tell": 1}, "mean_difference": -0.094, "mean_absolute_difference_as_percent_of_the_mean_size": 16.8, "mean_absolute_difference_in_changes_between_members_as_percent_of_their_mean_size": 21.2}, "r²SCAN with spin–orbit coupling against r²SCAN": {"on_each_member's_sign": {"agree": 4, "disagree": 0, "too_close_to_tell": 1}, "on_each_pair's_order": {"agree": 9, "disagree": 0, "too_close_to_tell": 1}, "mean_difference": 0.0086, "mean_absolute_difference_as_percent_of_the_mean_size": 11.8, "mean_absolute_difference_in_changes_between_members_as_percent_of_their_mean_size": 15.7}}}, {"quantity": "the transverse magnetoresistance at 295 K, in 10 T and for a path of 10 nm, in %", "methods_and_checks": ["Plane-wave PAW DFT, on perfect crystals at zero pressure, some of which may really be disordered, or stable only at another pressure or temperature. The main method is r²SCAN. Every method takes the main one's 0 K lattice. The transport is semiclassical, and the scattering isn't calculated: all states are assumed to have equal paths. It's a mean over three axes at right angles, and has no lab check."], "members": [{"member": "SrPd2Si2 (I4/mmm)", "note": "In HSE06 the program warned of a possible lower state, with a gap or unpaired spins, though true metals can get that warning too. None was searched for.", "r²SCAN": 1.3, "PBEsol": 1.3, "LAK": 1.2, "HSE06": 1.3, "r²SCAN with spin–orbit coupling": 1.2}, {"member": "SrPd2P2 (I4/mmm)", "note": "In HSE06 the program warned of a possible lower state, with a gap or unpaired spins, though true metals can get that warning too. None was searched for.", "r²SCAN": 0.27, "PBEsol": 0.31, "LAK": 0.25, "HSE06": 0.26, "r²SCAN with spin–orbit coupling": 0.25}, {"member": "SrPd2Ge2 (I4/mmm)", "note": "In HSE06 the program warned of a possible lower state, with a gap or unpaired spins, though true metals can get that warning too. None was searched for.", "r²SCAN": 1.3, "PBEsol": 1.4, "LAK": 1.3, "HSE06": 1.4, "r²SCAN with spin–orbit coupling": 1.2}, {"member": "SrPd2As2 (I4/mmm)", "note": "In HSE06 the program warned of a possible lower state, with a gap or unpaired spins, though true metals can get that warning too. None was searched for.", "r²SCAN": 0.6, "PBEsol": 0.65, "LAK": 0.53, "HSE06": 0.53, "r²SCAN with spin–orbit coupling": 0.57}, {"member": "SrPd2Sb2 (I4/mmm)", "note": "In HSE06 the program warned of a possible lower state, with a gap or unpaired spins, though true metals can get that warning too. None was searched for. In r²SCAN and HSE06 the program warned that the magnetoresistance hadn't converged for some directions of the field.", "r²SCAN": 0.78, "PBEsol": 0.84, "LAK": 0.71, "HSE06": 0.74, "r²SCAN with spin–orbit coupling": 0.66}], "agreement": {"margin": 0.01, "all methods": {"on_each_member's_sign": {"agree": 5, "disagree": 0}, "on_each_pair's_order": {"agree": 9, "disagree": 0, "too_close_to_tell": 1}}, "PBEsol against r²SCAN": {"on_each_member's_sign": {"agree": 5, "disagree": 0}, "on_each_pair's_order": {"agree": 9, "disagree": 0, "too_close_to_tell": 1}, "mean_difference": 0.05, "mean_absolute_difference_as_percent_of_the_mean_size": 5.9, "mean_absolute_difference_in_changes_between_members_as_percent_of_their_mean_size": 8.0}, "LAK against r²SCAN": {"on_each_member's_sign": {"agree": 5, "disagree": 0}, "on_each_pair's_order": {"agree": 9, "disagree": 0, "too_close_to_tell": 1}, "mean_difference": -0.052, "mean_absolute_difference_as_percent_of_the_mean_size": 6.1, "mean_absolute_difference_in_changes_between_members_as_percent_of_their_mean_size": 9.1}, "HSE06 against r²SCAN": {"on_each_member's_sign": {"agree": 5, "disagree": 0}, "on_each_pair's_order": {"agree": 9, "disagree": 0, "too_close_to_tell": 1}, "mean_difference": -0.004, "mean_absolute_difference_as_percent_of_the_mean_size": 5.2, "mean_absolute_difference_in_changes_between_members_as_percent_of_their_mean_size": 13.8}, "r²SCAN with spin–orbit coupling against r²SCAN": {"on_each_member's_sign": {"agree": 5, "disagree": 0}, "on_each_pair's_order": {"agree": 9, "disagree": 0, "too_close_to_tell": 1}, "mean_difference": -0.074, "mean_absolute_difference_as_percent_of_the_mean_size": 8.7, "mean_absolute_difference_in_changes_between_members_as_percent_of_their_mean_size": 9.8}}}]}